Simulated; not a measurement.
{"formula": "Zr3Rh5Si2", "space_group": "P4/mbm", "property": "plasma frequency and Fermi velocity", "method": {"name": "r²SCAN", "program": "The DFT code and BoltzTraP2 26.3.1", "known_error": "In our tests on 28 metals, its plasma frequencies missed the measured ones by 13% in the median and were mostly too high, most of all in the magnets Fe and FeSn, at 1.7 and 2.6 times the measured."}, "notes": ["BoltzTraP2 interpolated the bands from 180 irreducible k-points. The sums over the Fermi surface are at 300 K, without spin–orbit coupling. The plasma frequency is Drude's, unscreened. All electrons are taken to have one mean free path λ, which isn't calculated. Correlations that make electrons heavier are left out."], "values": {"plasma_frequency_eV": 3.92, "rms_fermi_velocity_1e5_m_per_s": 3.89, "resistivity_times_mean_free_path_1e-16_ohm_m2": 14.1, "lowest_plasma_frequency_eV": 1.96, "highest_plasma_frequency_eV": 6.19, "resistivity_times_mean_free_path_along_best_axis_1e-16_ohm_m2": 6.21, "resistivity_times_mean_free_path_along_worst_axis_1e-16_ohm_m2": 38.8}, "structure": {"cell": {"a": 9.355, "c": 3.636}, "sites": [["Zr", "2a", 0, 0, 0], ["Zr", "4g", 0.173, 0.673, 0], ["Rh", "2c", 0, 0.5, 0.5], ["Rh", "8j", 0.0697, 0.2129, 0.5], ["Si", "4g", 0.376, 0.876, 0]], "relaxed_in": "r²SCAN", "starting_structure": "a calculated one from the Alexandria database"}, "ground_state": {"method": "r²SCAN", "program": "dft", "energy_above_hull_meV_per_atom": 79, "magnetic_order": "none"}, "notes_on_the_results": {"notes": ["The plasma frequency is 1.96 eV in the ab plane and 6.19 along c, with a root mean square of 3.92. On their own k-mesh, these sums have 0.62 states per eV and atom at the Fermi level.", "The resistivity times λ is 38.8 × 10⁻¹⁶ Ω m² in the ab plane and 6.21 along c, with a harmonic mean of 14.1."]}, "run_times": {"this_property": ["r²SCAN single point with band energies, 5 runs (20 atoms, 144 k-points): from 13 s (bands at 36 k-points) to 1.7 min (bands at 320 k-points) on 16 vCPUs (Intel Xeon), summing to 4.1 min.", "BoltzTraP2, band interpolation and Boltzmann transport, 3 runs (20 atoms, 14 bands): from 4 s (36 irreducible k-points) to 4 s (180 irreducible k-points) on 4 vCPUs (AMD EPYC), summing to 12 s.", "Together these used 66 vCPU-minutes."]}}